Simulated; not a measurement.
{"formula": "GaSBr", "space_group": "Pmn2_1", "property": "effective masses", "method": {"name": "r²SCAN+rVV10 without spin–orbit coupling or phonons, as the bare bands' conductivity masses, averaged over each edge's carriers at 300 K", "program": "The DFT code and BoltzTraP2 26.3.1", "known_error": "In our tests against HSE06 with spin–orbit coupling, r²SCAN's mean masses were 8% off for the electrons of 12 semiconductors and 13% off for the holes of nine, which were mostly too light."}, "notes": ["The layers lie in the ac plane.", "A carrier's mass is the harmonic mean over directions.", "The distance to the next band is the least at one k-point, among the states within 0.1 eV of the edge.", "Coordinates of k are in the reciprocal axes of the conventional cell.", "The remaining notes are on the crystal's structure and ground state.", "The gap in r²SCAN+rVV10 is typically 20 to 30% too narrow, by our tests."], "structure": {"cell": {"a": 3.69, "b": 7.8, "c": 5.276}, "sites": [["Ga", "2a", 0, 0.1217, 0], ["S", "2a", 0, 0.872, 0.2341], ["Br", "2a", 0, 0.366, 0.236]], "relaxed_in": "r²SCAN+rVV10", "starting_structure": "a calculated one from the Alexandria database"}, "values": {"electron_mass_mₑ": 0.38, "electron_masses_by_direction_mₑ": {"along a": 0.25, "along c": 0.47, "along b": 0.56}, "electron_mass_within_layers_mₑ": 0.32, "electron_density_of_states_mass_mₑ": 0.38, "effective_density_of_conduction_states_at_300_K_per_cm3": 5.9e+18, "conduction_bottom_at": "Γ", "distance_to_the_next_conduction_band_eV": 0.36, "hole_mass_mₑ": 1.2, "hole_masses_by_direction_mₑ": {"along a": 0.48, "along c": 3.1, "along b": 11}, "hole_mass_within_layers_mₑ": 0.83, "hole_density_of_states_mass_mₑ": 2.2, "effective_density_of_valence_states_at_300_K_per_cm3": 8e+19, "valence_top_at": "zone-boundary point k = (0, 0.5, 0)", "distance_to_the_next_valence_band_eV": 0.26}, "ground_state": {"method": "r²SCAN+rVV10", "program": "dft", "energy_above_hull_meV_per_atom": 0, "magnetic_order": "none"}, "run_times": {"this_property": ["r²SCAN+rVV10 single point with band energies, 3 runs (6 atoms, 60 k-points): from 16 s (bands at 72 k-points) to 23 s (bands at 144 k-points) on 4 vCPUs (Intel Xeon), summing to 55 s.", "r²SCAN+rVV10 single point with band energies, 3 runs (6 atoms, 60 k-points): from 6 s to 11 s (both of those: bands at 320 k-points) on 16 vCPUs (Intel Xeon), summing to 24 s.", "BoltzTraP2, band interpolation and Boltzmann transport (6 atoms, 4 bands, 607 irreducible k-points): 32 s on 4 vCPUs (AMD EPYC).", "Together these used 12 vCPU-minutes."]}}